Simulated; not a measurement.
{"formula": "K4SnO4", "space_group": "P-1", "property": "point defect", "of": {"defect": "interstitial O"}, "method": {"name": "r²SCAN supercell at one k-point, searched from several starting structures in PBEsol, corrected for its size, and set against HSE06's band edges", "program": "VASP 6.6.1, with our DFT code for the band edges and the permittivity, and pydefect 0.10.1 for the correction"}, "notes": ["Charges from +2 to −2 were calculated, in a supercell of 54 atoms whose images lie 10.7 Å apart. There, at one mean-value k-point, away from Γ, VASP relaxed 16 defect structures with PBEsol, and then, with r²SCAN, the best at each charge that the defect held. A relaxation stops, often at its first step in the second functional, once it is predicted to gain under 4 meV more in the first or 8 meV in the second, and that gain is counted. One that runs out of steps may have up to 50 meV left. The size correction (after Kumagai and Oba) uses a static permittivity of 6.7 to 8.1 by axis.", "The remaining notes are on the crystal's structure and ground state.", "The gap in r²SCAN is typically 20 to 30% too narrow, by our tests."], "caution": "Some of these results are doubtful; see the notes after them.", "structure": {"cell": {"a": 6.502, "b": 6.516, "c": 9.736, "alpha": 71.77, "beta": 79.76, "gamma": 67.15}, "sites": [["K", "2i", 0.2224, 0.4604, 0.1157], ["K", "2i", 0.2417, 0.2622, 0.5258], ["K", "2i", 0.2573, 0.9129, 0.3314], ["K", "2i", 0.2746, 0.0112, 0.9409], ["Sn", "2i", 0.2785, 0.6549, 0.7467], ["O", "2i", 0.0327, 0.7964, 0.8787], ["O", "2i", 0.1324, 0.66, 0.585], ["O", "2i", 0.4641, 0.3419, 0.8544], ["O", "2i", 0.4679, 0.8468, 0.6921]], "relaxed_in": "r²SCAN", "starting_structure": "a measured one from the Crystallography Open Database"}, "values": {"host_band_gap_eV": 4.01, "stable_charges": [1, 0, -1, -2], "transition_levels": [{"charges": "+1/0", "above_valence_band_eV": 0.65, "below_conduction_band_eV": 3.36}, {"charges": "0/-1", "above_valence_band_eV": 2.29, "below_conduction_band_eV": 1.72}, {"charges": "-1/-2", "above_valence_band_eV": 3.39, "below_conduction_band_eV": 0.62}], "formation_energy_with_fermi_level_at_valence_band_top_eV": {"+1": 0.83, "0": 1.48, "-1": 3.77, "-2": 7.16}, "formation_energy_with_fermi_level_in_mid_gap_eV": 1.48, "growth_for_these_energies": {"favours_the_defect": "most", "chemical_potentials_from_elements_at_0_K_eV": {"O": -1.1}, "in_equilibrium_with": ["O₂ gas at 1000 K and 1 bar"]}, "opposite_growth": {"chemical_potentials_from_elements_at_0_K_eV": {"O": -3.24}, "in_equilibrium_with": ["solid K₄SnO₃ from the Materials Project"], "adds_to_formation_energy_eV": 2.14}, "unpaired_electrons": {"+1": 1, "0": 0, "-1": 1, "-2": 0}, "capture_of_a_carrier": {"charge_before": -1, "captures": "hole", "zero_phonon_line_eV": 2.29, "relaxation_energy_eV": 1.82, "mean_phonon_energy_meV": null, "huang_rhys_factor": null, "classical_barrier_to_nonradiative_capture_eV": null, "emission_peak_if_radiative_eV": null, "emission_width_at_300_K_eV": null}}, "ground_state": {"method": "r²SCAN", "program": "our DFT code", "energy_above_hull_meV_per_atom": 0, "magnetic_order": "none"}, "notes_on_the_results": {"notes": ["Aligned by the mean electrostatic potential, HSE06's valence-band top lies 0.77 eV below r²SCAN's, and its conduction-band bottom 0.29 eV above r²SCAN's, whose gap is 2.96 eV with the supercell's settings. These values leave out spin–orbit coupling, which hardly changes the ground state's gap. Unless it is said below, a deep level stays put while those edges move, so its depth changes by that edge's shift.", "At a charge of −2, it has 1 Sn at 2.06 Å and 4 K at 2.51 to 2.62 Å, and one O atom has moved 0.8 Å away from it. At a charge of −1, with one unpaired electron and 90% of the atoms' spin on two O, it has 1 Sn at 2.11 Å, 1 O at 2.35 Å and 4 K at 2.62 to 2.69 Å. At a charge of 0, it has 1 O at 1.54 Å. At a charge of +1, with one unpaired electron and 58% of the atoms' spin on two O, it has 1 O at 1.44 Å.", "From its element at 0 K, whatever else that would form, it costs 1.10 eV less.", "At a charge of −1 the defect can capture a hole from the valence-band top, which frees 2.29 eV. The atoms then rearrange, by 15.5 amu^½ Å in mass-weighted distance, and give 1.82 eV to phonons, so the emission peaks at 0.47 eV. Of that relaxation, 0.37 eV is the correction for the cell's size, mostly for the ions' polarisation beyond it. The motion and its forces are only those within the cell. An atom moves by 1.5 Å or more, so that distance is too long if a like site lies nearer. By the forces that set off that motion, the phonons' mean energy is 15 meV, and so the Huang–Rhys factor is 119. That makes the band 0.39 eV wide at half its height in the cold, and 0.73 eV at 300 K. The two states' parabolas cross 0.03 eV up, which is the classical barrier to capture without light. Any error in HSE06's gap passes into these energies. One pair of parabolas doesn't describe so long a move, so the phonons' energy, the Huang–Rhys factor and the barrier can't be trusted. By these energies so much of what the capture frees goes to phonons that it would hardly give light, so its peak and width are only for information. The hole is taken from its band's edge, though by this method it first traps itself in this crystal, by 0.78 eV, which would lower the zero-phonon line by as much. In our tests in GaN, this method's emission peaks were 0.15 to 0.9 eV too low.", "With the Fermi level at the valence-band top, the formation energy is 2.33 eV at a charge of +2. By these runs that charge is never stable, and in a larger cell the defect may not keep it.", "O₂ is taken as no richer than at 1000 K and 1 bar, and all else is at 0 K. With the Fermi level less than 0.43 eV below the conduction-band bottom its energy is below zero, so it would form until it had pushed the Fermi level back.", "The level (+1/0) lies inside r²SCAN's own valence band, and would leave the gap if it moved with that edge to HSE06's. By this method, the last hole at a charge of +1 is bound hardly more deeply, if at all, than one that traps itself in the perfect crystal, which gains 0.78 eV with its self-interaction avoided. So it may belong or pass to the host, and that charge may not be stable. Each charge's spin was chosen at a k-point that splits degenerate levels, and in PBEsol unless another came close there, so a higher one may be the true one. Only its likeliest places were calculated, so a lower one may have been missed. Only the nearest neighbours are listed, so longer bonds may be left out. HSE06 often makes so wide a gap too narrow, by a few tenths of an eV or, in the widest, by over 2 eV, so levels may lie further from one edge or both than is given, and one just inside the true gap may be missed. The edges' error also passes into the formation energies of charged states, and of those with a shallow or localised carrier."], "on_the_method": {"known_error": "This sort of defect wasn't checked systematically, but donors' levels deeper than 0.1 eV were 0.4 eV from measured ones on average, and anion vacancies' 0.6 eV; formation energies were 0.5 eV off for Schottky and Frenkel pairs, nearly all in halides, and a like calculation of neutral oxygen vacancies was 0.8 eV off."}}, "run_times": {"this_property": ["Our DFT code, r²SCAN single point (18 atoms, 32 k-points): 11 s on 4 vCPUs (AMD EPYC 9R14).", "Our DFT code, HSE06 single point with band energies (18 atoms, 32 k-points, bands at 1 k-point): 6.8 min on 16 vCPUs (AMD EPYC).", "Our DFT code, r²SCAN single point with band energies (18 atoms, 60 k-points, bands at 4 k-points): 9 s on 16 vCPUs (AMD EPYC).", "Our DFT code, r²SCAN DFPT Γ-point phonons, permittivity and Born charges with their ground state (18 atoms, 32 k-points, further k-points of its own for the field's response): 52 s on 16 vCPUs (AMD EPYC).", "pydefect, finite-size charge corrections, 16 runs: 2 s each on 4 vCPUs (Intel Xeon), summing to 32 s.", "Its runs, timed or not, include those on the perfect crystal, and any on an element, but not those behind its hull of competing phases."]}}